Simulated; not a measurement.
{"formula": "CsRb2CdH5", "space_group": "I4/mcm", "property": "point defect", "of": {"defect": "Cs vacancy"}, "method": {"name": "r²SCAN supercell at one k-point, searched from several starting structures in PBEsol, corrected for its size, and set against HSE06's band edges", "program": "VASP 6.6.1, with our DFT code for the band edges and the permittivity, and pydefect 0.10.1 for the correction"}, "notes": ["Charges from +1 to −1 were calculated, in a supercell of 72 atoms whose images lie 11.4 Å apart. There, at one mean-value k-point, away from Γ, VASP relaxed six defect structures with PBEsol, and then, with r²SCAN, the best at each charge that the defect held. A relaxation stops, often at its first step in the second functional, once it is predicted to gain under 4 meV more in the first or 8 meV in the second, and that gain is counted. One that runs out of steps may have up to 50 meV left. The size correction (after Kumagai and Oba) uses a static permittivity of 7.4 to 8.1 by axis.", "The remaining notes are on the crystal's structure and ground state.", "The gap in r²SCAN is typically 20 to 30% too narrow, by our tests."], "caution": "Some of these results are doubtful; see the notes after them.", "structure": {"cell": {"a": 8.079, "c": 12.334}, "sites": [["Cs", "4a", 0, 0, 0.25], ["Rb", "8h", 0.1804, 0.6804, 0], ["Cd", "4b", 0, 0.5, 0.25], ["H", "4c", 0, 0, 0], ["H", "16l", 0.1269, 0.6269, 0.3413]], "relaxed_in": "r²SCAN", "starting_structure": "a calculated one from the Alexandria database"}, "values": {"stable_charges": null, "transition_levels": null, "formation_energy_with_fermi_level_at_valence_band_top_eV": null, "formation_energy_with_fermi_level_in_mid_gap_eV": null}, "ground_state": {"method": "r²SCAN", "program": "our DFT code", "energy_above_hull_meV_per_atom": 0, "magnetic_order": "none"}, "notes_on_the_results": {"notes": ["The band edges are HSE06's, by our DFT code, 3.8 eV apart. Aligned by the mean electrostatic potential, HSE06's valence-band top lies 0.46 eV below r²SCAN's, and its conduction-band bottom 0.16 eV above r²SCAN's, whose gap is 3.16 eV with the supercell's settings. Unless it is said below, a deep level stays put while those edges move, so its depth changes by that edge's shift.", "The defect's levels aren't settled, since at a charge of +1 the whole cell rearranged. Started from the same rearrangement, the perfect supercell gains nothing that matters in PBEsol, so the rearrangement is the defect's own, and reaches too far for this cell.", "The study goes on without counting those runs of the defect, so none of the numbers below is settled. That leaves no calculated state at a charge of +1, though one there may be stable. It may lie far lower, so any formation energy below may be far too high, and any charge beyond those that were calculated is a guess. As the Fermi level rises through the gap, the defect's charge goes from 0 to −1. (0/−1) lies 0.85 eV above the valence-band top and 2.94 eV below the conduction-band bottom: its hole traps itself on a pair of H that were 5.94 Å apart. That comes from the closed shell's own orbital, counted from the band edge, which avoids the self-interaction that spreads such a carrier. This level moves with that edge, so HSE06's shift is no part of its depth.", "At a charge of −1, its 10 nearest H (at first 3.08 to 3.38 Å away) move about 0.15 Å outwards. At a charge of 0 the defect has the trapped hole. It is shared by two H, which close from 5.94 to 5.53 Å and hold 36% and 28% of its orbital.", "Formation energy, not settled: 1.70 eV with the Fermi level in mid-gap (2.75 eV at the valence-band top and −0.19 eV at the conduction-band bottom), with a chemical potential, counted from the element at 0 K, of −0.24 eV for Cs, in equilibrium with solid Cs₃CdH₅ from the Materials Project, solid Rb₃Cd₁₆ (structure by analogy) and solid RbH from the Materials Project. By these energies the crystal can't form from H₂ at 1000 K and 1 bar (−0.71 eV for H), so the growth that needs the least of that gas is taken, whether or not it is the best. Where the energy is below zero, the defect would form until it had moved the Fermi level.", "At a charge of 0 the defect can capture an electron from the conduction-band bottom, which frees 2.94 eV. Its luminescence isn't settled, since its levels aren't, so these numbers are only for information. The atoms then move, by 3.6 amu^½ Å in mass-weighted distance, and give 0.59 eV to phonons, so the emission peaks at 2.35 eV. Of that relaxation, 0.32 eV is the correction for the cell's size, mostly for the ions' polarisation beyond it. The motion and its forces are only those within the cell. By the forces that set off that motion, the phonons' mean energy is 69 meV, and so the Huang–Rhys factor is 8.5. That makes the band 0.48 eV wide at half its height in the cold, and 0.51 eV at 300 K. The two states' parabolas cross 2.3 eV up, which is the classical barrier to capture without light. Any error in HSE06's gap passes into these energies.", "At a charge of +1 at least one starting structure didn't settle, or rearranged the whole cell, and is left out.", "These further numbers aren't settled. A state at a charge of +1 isn't counted, since the whole cell rearranged. If it is counted, then by r²SCAN's own states, at +1 and −1, without the trapped one, (+1/−1) lies 1.14 eV above the valence-band top."], "on_the_method": {"known_error": "This sort of defect wasn't checked systematically, but donors' levels deeper than 0.1 eV were 0.4 eV from measured ones on average, and anion vacancies' 0.6 eV; formation energies were 0.5 eV off for Schottky and Frenkel pairs, nearly all in halides, and a like calculation of neutral oxygen vacancies was 0.8 eV off."}}, "run_times": {"this_property": ["Our DFT code, r²SCAN single point (18 atoms, 3×3×3 k-mesh): 7 s on 4 vCPUs (Intel Xeon).", "Our DFT code, HSE06 single point with band energies (18 atoms, 16 k-points, bands at 1 k-point): 44 s on 16 vCPUs (Intel Xeon).", "Our DFT code, r²SCAN single point with band energies (18 atoms, 75 k-points, bands at 4 k-points): 11 s on 4 vCPUs (Intel Xeon).", "Our DFT code, r²SCAN DFPT Γ-point phonons, permittivity and Born charges with their ground state (18 atoms, 3×3×3 k-mesh, further k-points of its own for the field's response): 42 s on 16 vCPUs (Intel Xeon).", "pydefect, finite-size charge corrections, 12 runs: 1 to 3 s each on 4 vCPUs (AMD EPYC), summing to 24 s.", "Its runs, timed or not, include those on the perfect crystal, and any on an element, but not those behind its hull of competing phases."]}}